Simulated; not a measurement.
{"formula": "C4H4N2O2", "space_group": "Pbca", "property": "spin–orbit splittings at the band edges", "method": {"name": "r²SCAN with spin–orbit coupling", "program": "dft", "known_error": "In our tests on 11 semiconductors with no atom heavier than tellurium, r²SCAN's split-off energies were typically 5% under the measured ones (in Carrier and Wei, arXiv:cond-mat/0403409), while its gaps are usually too narrow, and its spin splittings have had only one test against measurement (Sakano et al., arXiv:1205.3005)."}, "notes": ["The bands, and so the gap, were made self-consistent with spin–orbit coupling, with no atom moved.", "The crystal has an inversion, which with time reversal keeps every level twofold, so no band's spins are split.", "The remaining notes are on the crystal's structure and ground state.", "In a crystal of molecules, the gap in r²SCAN+rVV10 was typically 35 to 45% narrower than by G₀W₀ in our tests."], "values": {"r²SCAN_gap_without_the_coupling_eV": 4.89, "r²SCAN_gap_with_the_coupling_eV": 4.89, "valence_top_at": "Γ", "conduction_bottom_at": "Γ", "valence_spin_splitting_meV": 0, "valence_spin_splitting_coefficient_α_eV_Å": 0, "conduction_spin_splitting_meV": 0, "conduction_spin_splitting_coefficient_α_eV_Å": 0}, "structure": {"cell": {"a": 6.164, "b": 10.707, "c": 6.981}, "sites": [["C", "8c", 0.0984, 0.0119, 0.0671], ["C", "8c", 0.2017, 0.6089, 0.6082], ["H", "8c", 0.0935, 0.1531, 0.2352], ["H", "8c", 0.2186, 0.0681, 0.9901], ["O", "8c", 0.0317, 0.0687, 0.2373], ["N", "8c", 0.2207, 0.2034, 0.6464]], "relaxed_in": "r²SCAN+rVV10", "starting_structure": "a measured one from the Crystallography Open Database"}, "ground_state": {"method": "r²SCAN+rVV10", "program": "dft", "energy_above_hull_meV_per_atom": 373, "magnetic_order": "none"}, "notes_on_the_results": {"notes": ["Without the coupling, neither edge is a threefold level that lies clear of the other bands, so no split-off energy is given.", "The remaining notes are on the crystal's structure and ground state.", "Its volume ends 6% smaller than in the measured structure from which it began. The calculation leaves out thermal and zero-point expansion.", "Another structure of this formula, a measured one (COD 2233232) in space group Pna2_1, made of separate C₄H₄O₂N₂ molecules whose atoms are bonded differently, lies 225 meV per atom below the crystal."]}, "run_times": {"this_property": ["r²SCAN single point (48 atoms, 24 k-points): 30 s on 4 vCPUs (Intel Xeon).", "r²SCAN single point (48 atoms, 90 k-points): 11 s on 16 vCPUs (Intel Xeon).", "r²SCAN single point with band energies, 2 runs (48 atoms, 24 k-points): 3 s (bands at 4 k-points) and 19 s (bands at 57 k-points) on 16 vCPUs.", "r²SCAN+SOC single point with band energies (48 atoms, 24 k-points, with a search for the band edges over many further k-points): 23 s on 16 vCPUs (Intel Xeon).", "Together these used 17 vCPU-minutes."]}}